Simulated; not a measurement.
{"what": "The passage of one Ne atom from the gas through graphene with a six-atom hole (one ring) whose 6 rim atoms each carry one H.", "series": ["Gases through graphene with a six-atom hole (one ring) whose 6 rim atoms each carry one H (the gas changes)", "Ne through openings in graphene (the opening changes)", "Ne through sheets with a six-atom hole (one ring) whose 6 rim atoms each carry one H (the sheet changes)"], "method": "Plane-wave PAW DFT in VASP 6.6.1, with Gaussian smearing of 0.05 eV, and a correction of the energy for the cell's dipole. Structures, and every value that names no other method, are from r²SCAN+rVV10 on a shifted 2×2 k-mesh, at its own lattice constant. Structures, paths and vibrations are on quicker settings (450 eV, coarser grids and softer datasets), and the values under energies are single points at 500 eV. At each minimum and top the next lower total moment was tried too. So was the next higher, if the free guest and the empty sheet have that much, if moments were opposed, or if the gap for turning a spin was under 1.2 eV. Where a low-lying state had two or more unpaired electrons on separate atoms, one start with those opposed was tried as well. The values of HSE06+D3(BJ), rev-vdW-DF2, RPBE+D3(0) are single points at those structures, from r²SCAN+rVV10's lowest spin state and any of another total within 0.4 eV, and not their own minima or saddles. D3 is added by the library dftd3, with no three-body term. Each value under energies includes the change that r²SCAN+rVV10 gave on a shifted 4×4 k-mesh. The periodic cell is neutral, with one guest, and the sheet free-standing, with no substrate or field. Spin is collinear, with no spin–orbit coupling. Energies are static, with no zero-point or thermal terms, except where they say so.", "search": "The learned potential PET-MAD-S 1.6 proposed the structures. It relaxed the gas from 36 random places and turns within the sheet, each at a fixed height and within 3.0 Å of the defect's middle, and from ten above it. From 2 of the lowest of those in which the gas and the sheet stayed whole, it pulled the gas out to both sides, which gave 2 whole ways through. r²SCAN+rVV10 followed the lowest from end to end, by our own optimiser: each image was relaxed across the path, with a spring to its proposed place, and the saddles of any highest humps were then converged with no spring. A saddle's order was tested only in the gas's own vibrations. Minima were relaxed in r²SCAN+rVV10 with every atom free and the cell fixed. No way was tried on which the gas comes out in pieces or changes atoms with the sheet, and reactions weren't searched for, so a lower route or minimum may exist.", "lab_check": "This kind missed four of its five marks against measurements, in r²SCAN+rVV10, one of them only for want of two rates. The barriers out of bilayer silica's cage for Ar, Kr and Xe are 1% under, 11% over and 22% over those that we infer from release temperatures on Ru (Zhong et al., Adv. Funct. Mater. 29, 1806583), so their rise from Ar to Xe is 57% too steep. Ten wells on graphene are 19% deeper in all than values scaled from graphite's, and neon's twice as deep. Three wells' heights are within 4%. Of twelve measured limits on rates through perfect sheets, ten are met, and for two we have no rate. We found no measured barrier for a known vacancy, boundary or hole, so those are unchecked.", "known_errors": "The search can miss a lower path or minimum. Eight random cases were searched again, harder and from another seed: seven gave the same within 2 meV, and one a top 16% higher. In cells 1.8 times as large, three cases on graphene and h-BN had tops and wells within 7%. The other functionals are at the main one's lattice constant, so part of their spread is strain. In graphene and h-BN, RPBE gains about 0.8 eV for each Å by which the sheet's bonds lengthen in all, which can be most of a low barrier, and rev-vdW-DF2 a third of that. On the chalcogenides that turns the relaxations' noise into up to 0.01 eV, or all of helium's well. ", "definitions": "Energies count from the free, relaxed gas and the empty sheet, unless they say otherwise. The path runs from above the sheet to below it. A height is that of the gas's centre of mass over the sheet's middle plane, as that lies about the opening. A well is a minimum in which the gas is whole, and none of its atoms lies within 1.2 times their covalent radii's sum of one of the sheet's. A minimum that fails that test counts as bonded, but for a noble gas's. The energy that is simply called the well's is that of the lowest before the path's first hump, or where the faces are alike, of any deeper one after its last, whose mirror image would come first. One within the opening is any between the first and last humps, and can lie outside the sheet. The contacts are the shortest, and the tightest for the atoms' covalent radii, and needn't be whole shells. An element's widening is the mean move, away from the gas and within the sheet's plane, of its atom that is nearest to the gas and any up to 0.3 Å further.", "empty_sheet": {"cell": "C66H6", "lattice_constant_A": 2.456, "faces_are_alike": true, "widest_straight_channel_radius_to_the_nuclei_A": 1.81, "buckling_A": 0.01, "cell_moment_muB": 0, "about": "It was relaxed from the lowest form that an earlier search, in our DFT code, had found from starts near the plain cut. One whose atoms have hopped to other sites could be lower.", "largest_move_as_the_opening_relaxed_A": 0.12}, "free_gas": {"moment_muB": 0}, "energies": {"top_over_the_free_gas_eV": {"r²SCAN+rVV10": 0.72, "HSE06+D3(BJ)": 0.88, "rev-vdW-DF2": 0.83, "RPBE+D3(0)": 0.77}, "well_over_the_free_gas_eV": {"r²SCAN+rVV10": -0.085, "HSE06+D3(BJ)": -0.038, "rev-vdW-DF2": -0.041, "RPBE+D3(0)": -0.049}, "top_over_the_well_eV": {"r²SCAN+rVV10": 0.81, "HSE06+D3(BJ)": 0.92, "rev-vdW-DF2": 0.87, "RPBE+D3(0)": 0.82}}, "agreement": {"top_over_the_free_gas": "The 4 functionals span 0.16 eV (22% of r²SCAN+rVV10's value), and agree on the sign.", "well_over_the_free_gas": "The 4 functionals span 0.047 eV (55% of r²SCAN+rVV10's value), and agree on the sign."}, "the_gas's_vibrations_per_cm": {"about": "Harmonic, with the sheet held still, and negative where imaginary. Those under about 100 are within the noise.", "at_the_top": [254, 289], "along_the_path": -145}, "what_zero_point_energy_would_add_to_the_top_eV": 0.034, "rates": {"about": "Passages a second through one opening, from the gas at 1 bar, by harmonic transition-state theory with no tunnelling: the prefactor times exp(−top/kT). The prefactor has the ideal gas's free energy, and its vibrations and zero-point energy, free and at the top, with the sheet held still and soft or imaginary modes taken as at least 50 cm⁻¹. It counts one saddle, however many alike there are, and assumes that the opening is empty, so it's rough, by a factor of ten or more. A method whose rate would exceed that at which the gas arrives at the channel is left out.", "at_25_C": {"the_gas's_entropy_J_per_mol_K": 146, "log10_of_arrivals_per_s": 8.5, "log10_of_the_prefactor_per_s": 5.9, "log10_of_the_rate_per_s": {"r²SCAN+rVV10": -6.2, "HSE06+D3(BJ)": -8.9, "rev-vdW-DF2": -8.1, "RPBE+D3(0)": -7.1}, "spread_in_decades": 2.7}, "at_400_C": {"the_gas's_entropy_J_per_mol_K": 163, "log10_of_arrivals_per_s": 8.4, "log10_of_the_prefactor_per_s": 6.2, "log10_of_the_rate_per_s": {"r²SCAN+rVV10": 0.8, "HSE06+D3(BJ)": -0.4, "rev-vdW-DF2": 0.0, "RPBE+D3(0)": 0.4}, "spread_in_decades": 1.2}}, "well_before_the_top": {"height_A": 2.02, "from_the_axis_A": 0.01, "closest_contacts_A": ["Ne to H 2.72", "Ne to H 2.72", "Ne to H 2.72", "Ne to H 2.72", "Ne to H 2.73", "Ne to H 2.73"], "bader_charge_e": -0.01, "largest_move_of_a_sheet_atom_A": 0.02, "cell_moment_muB": 0}, "top_of_the_path": {"height_A": -0.01, "from_the_axis_A": 0.01, "closest_contacts_A": ["Ne to H 1.91", "Ne to H 1.91", "Ne to H 1.92", "Ne to H 1.92", "Ne to H 2.02", "Ne to H 2.03"], "bader_charge_e": -0.03, "widening_A": {"H": 0.05}, "largest_move_of_a_sheet_atom_A": 0.77, "cell_moment_muB": 0, "energy_of_deforming_the_sheet_alone_eV": 0.2}, "path": {"about": "In r²SCAN+rVV10 on the quicker settings and the coarser mesh, with the smearing's entropy. Here energies count from the first image, in which the gas is already near the sheet, at about -0.03 eV from the free gas. The images include the saddles that were climbed. The others are only roughly relaxed, on springs, and can lie a few per cent over those. Of two humps that mirror each other only one was climbed.", "images_height_A": [3.0, 2.49, 1.97, 1.47, 0.98, 0.47, -0.01, -0.49, -0.99, -1.47, -1.97, -2.49, -3.0], "images_eV": [0.0, -0.03, -0.04, 0.01, 0.21, 0.56, 0.76, 0.55, 0.21, 0.01, -0.04, -0.03, 0.0], "saddles": [{"height_A": -0.01, "eV": 0.76}]}, "structures": {"about": "Cartesian positions in Å, from r²SCAN+rVV10, of the guest and then of 24 of the sheet's atoms about its way.", "cell": [[14.737, 0.0, 0.0], [-7.368, 12.762, 0.0], [0.0, 0.0, 14.0]], "empty": ["C -1.22 3.56 0.00", "C 0.00 2.89 0.00", "C 2.47 -2.83 0.00", "C 2.50 -1.45 0.00", "C 2.50 1.45 0.00", "C 3.69 0.72 0.00", "C 1.22 3.56 0.00", "C 2.47 2.83 0.00", "C 3.69 -0.72 0.00", "C -3.69 0.72 0.00", "C -2.47 -2.83 0.00", "C -1.22 -3.56 0.00", "C -3.69 -0.72 0.00", "C -2.50 -1.45 0.00", "C -2.50 1.45 0.00", "C -2.47 2.83 0.00", "C 0.00 -2.89 0.00", "C 1.22 -3.56 0.00", "H -1.57 -0.91 0.00", "H -1.57 0.91 0.00", "H 0.00 1.81 0.00", "H 1.57 0.91 0.00", "H 1.57 -0.91 0.00", "H 0.00 -1.81 0.00"], "well_before_the_top": ["Ne 0.00 0.00 2.02", "C -1.22 3.56 0.00", "C 0.00 2.89 -0.01", "C 2.47 -2.83 0.00", "C 2.50 -1.45 -0.01", "C 2.51 1.45 -0.01", "C 3.69 0.72 0.00", "C 1.22 3.56 0.00", "C 2.47 2.83 0.00", "C 3.69 -0.72 0.00", "C -3.69 0.72 0.00", "C -2.47 -2.83 0.00", "C -1.22 -3.56 0.00", "C -3.69 -0.72 0.00", "C -2.50 -1.45 -0.01", "C -2.50 1.45 -0.01", "C -2.47 2.83 0.00", "C 0.00 -2.89 -0.01", "C 1.22 -3.56 0.00", "H -1.57 -0.91 -0.01", "H -1.57 0.91 -0.01", "H 0.00 1.82 -0.01", "H 1.57 0.91 -0.01", "H 1.57 -0.91 -0.01", "H 0.00 -1.82 -0.01"], "top_of_the_path": ["Ne 0.00 -0.01 -0.01", "C -1.23 3.57 -0.40", "C 0.00 2.92 -0.55", "C 2.48 -2.84 0.31", "C 2.53 -1.45 0.30", "C 2.53 1.45 -0.29", "C 3.69 0.72 -0.08", "C 1.23 3.57 -0.39", "C 2.48 2.84 -0.31", "C 3.69 -0.72 0.08", "C -3.69 0.72 -0.08", "C -2.48 -2.84 0.31", "C -1.22 -3.57 0.40", "C -3.69 -0.72 0.08", "C -2.53 -1.45 0.30", "C -2.53 1.45 -0.29", "C -2.48 2.84 -0.31", "C 0.00 -2.92 0.55", "C 1.23 -3.57 0.40", "H -1.63 -0.90 0.47", "H -1.63 0.90 -0.46", "H 0.00 1.87 -0.77", "H 1.63 0.90 -0.46", "H 1.63 -0.90 0.47", "H 0.00 -1.87 0.77"]}, "run_times": ["r²SCAN+rVV10 relaxations of the perfect sheet's unit in VASP, at eight lattice constants (2 atoms): 292 s on 8 vCPUs (AMD EPYC).", "r²SCAN+rVV10 relaxation in VASP, with any trials of other spin states, 5 runs (72 to 73 atoms): 494 to 1,400 s each on 16 vCPUs (AMD EPYC).", "a search for resting places and paths, by the learned potential PET-MAD-S 1.6 (73 atoms): 177 s on 8 vCPUs (Intel Xeon).", "r²SCAN+rVV10 relaxation of one image across its path, in VASP, 13 runs (73 atoms): 282 to 466 s each on 16 vCPUs (AMD EPYC, Intel Xeon).", "r²SCAN+rVV10 search for a saddle in VASP, with the guest's vibrations and any trials of other spin states there (73 atoms): 1,959 s on 16 vCPUs (AMD EPYC).", "single points in VASP, with any trials of other spin states, by r²SCAN+rVV10, rev-vdW-DF2, RPBE+D3(0), 3 runs (72 to 73 atoms): 2,180 to 2,704 s each on 16 vCPUs (AMD EPYC).", "single points in VASP, with any trials of other spin states, by r²SCAN+rVV10, HSE06+D3(BJ), 3 runs (72 to 73 atoms): 1,112 to 2,529 s each on 32 vCPUs (AMD EPYC).", "single points in VASP, with any trials of other spin states, by r²SCAN+rVV10 (72 atoms): 530 s on 16 vCPUs (AMD EPYC).", "single points in VASP, with any trials of other spin states, by r²SCAN+rVV10, rev-vdW-DF2, RPBE+D3(0) (1 atoms): 257 s on 8 vCPUs (AMD EPYC).", "single points in VASP, with any trials of other spin states, by r²SCAN+rVV10, HSE06+D3(BJ) (1 atoms): 100 s on 8 vCPUs (AMD EPYC).", "single points in VASP, with any trials of other spin states, by r²SCAN+rVV10 (1 atoms): 58 s on 8 vCPUs (AMD EPYC)."]}